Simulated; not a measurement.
{"formula": "MgMnSiO5", "space_group": "P-1", "property": "electric field gradients and quadrupole couplings", "method": {"name": "r²SCAN+U (U = 1.7 eV on Mn)", "program": "dft", "known_error": "In our tests on 74 crystals, none a known magnet or with a U, 83 quadrupole couplings lay typically 10% from the measured ones, but small ones can be far off, and in four salts with nearly degenerate d orbitals Fe's Mössbauer splittings were mostly 1.6 to 3 times too large."}, "notes": ["The gradients are for atoms at rest. Vzz is the tensor's principal value of largest size. A coupling is the size of eQVzz/h, for the isotope's tabulated quadrupole moment Q (Stone, IAEA, INDC(NDS)-0833, 2021). A site's number counts its element's sites in the structure's order.", "The gradients are those of the magnetic state, whose order, uneven filling of the orbitals or slight distortion can give a site a gradient or an asymmetry that the structure's symmetry forbids. Where it makes a site's atoms differ, the largest is given. An NQR line leaves out the hyperfine field of that order, which would split it.", "The remaining notes are on the crystal's structure and ground state.", "In our tests on oxides, the gap in r²SCAN with a U missed measured ones by 0.5 eV on average, and was about as often too wide as too narrow.", "r²SCAN+U can choose the wrong magnetic order, or give one to a crystal that really has none."], "caution": "Some of these results are doubtful; see the notes after them.", "values": {"sites": {"Mg": {"Vzz_1e21_V_per_m2": 3.23, "asymmetry": 0.75, "isotope": "25Mg", "quadrupole_coupling_size_MHz": 15.5, "highest_NQR_line_MHz": 4.28}, "Mn1": {"Vzz_1e21_V_per_m2": -7.05, "asymmetry": 0.45, "Vzz_axis": "towards a neighbouring O", "isotope": "55Mn", "quadrupole_coupling_size_MHz": 56.3, "highest_NQR_line_MHz": 16.3}, "Mn2": {"Vzz_1e21_V_per_m2": -8.15, "asymmetry": 0.73, "Vzz_axis": "towards a neighbouring O", "isotope": "55Mn", "quadrupole_coupling_size_MHz": 65.0, "highest_NQR_line_MHz": 18.0}, "Si": {"Vzz_1e21_V_per_m2": -1.63, "asymmetry": 0.59}, "O1": {"Vzz_1e21_V_per_m2": -7.02, "asymmetry": 0.84, "isotope": "17O", "quadrupole_coupling_size_MHz": 4.34, "highest_NQR_line_MHz": 1.18}, "O2": {"Vzz_1e21_V_per_m2": 8.96, "asymmetry": 0.73, "isotope": "17O", "quadrupole_coupling_size_MHz": 5.55, "highest_NQR_line_MHz": 1.54}, "O3": {"Vzz_1e21_V_per_m2": 7.75, "asymmetry": 0.89, "isotope": "17O", "quadrupole_coupling_size_MHz": 4.8, "highest_NQR_line_MHz": 1.29}, "O4": {"Vzz_1e21_V_per_m2": 7.57, "asymmetry": 0.31, "isotope": "17O", "quadrupole_coupling_size_MHz": 4.69, "highest_NQR_line_MHz": 1.38}, "O5": {"Vzz_1e21_V_per_m2": 7.51, "asymmetry": 0.75, "isotope": "17O", "quadrupole_coupling_size_MHz": 4.65, "highest_NQR_line_MHz": 1.28}}}, "structure": {"cell": {"a": 5.048, "b": 5.313, "c": 6.762, "alpha": 105.61, "beta": 101.2, "gamma": 108.28}, "sites": [["Mg", "2i", 0.3508, 0.7117, 0.2701], ["Mn", "1a", 0, 0, 0], ["Mn", "1b", 0, 0, 0.5], ["Si", "2i", 0.3087, 0.6789, 0.7571], ["O", "2i", 0.0251, 0.6493, 0.8448], ["O", "2i", 0.1037, 0.9349, 0.2507], ["O", "2i", 0.2979, 0.3716, 0.6154], ["O", "2i", 0.3019, 0.8677, 0.5983], ["O", "2i", 0.4007, 0.2081, 0.0374]], "relaxed_in": "r²SCAN+U (U = 1.7 eV on Mn)", "starting_structure": "a calculated one from the Materials Project"}, "ground_state": {"method": "r²SCAN+U", "program": "dft", "energy_above_hull_meV_per_atom": 62, "magnetic_order": "antiferromagnetic"}, "notes_on_the_results": {"notes": ["By Löwdin's projections, Mn1's d orbitals hold 4.93 electrons, and dxy + dx²−y² − (dxz + dyz)/2 − dz² is −0.09, with z along the axis of Vzz; Mn2's d orbitals hold 4.93 electrons, and dxy + dx²−y² − (dxz + dyz)/2 − dz² is −0.13, with z along the axis of Vzz. These counts move charge from anions to cations, so they compare only between sites with like neighbours, and to about 0.03 electron. A positive imbalance makes Vzz more positive, but uneven p orbitals, which aren't counted, often outweigh it.", "Where the asymmetry is near 1, Vzz's sign and axis say little.", "The remaining notes are on the crystal's structure and ground state.", "The crystal's relaxation moved far from the starting structure."]}, "run_times": {"this_property": ["r²SCAN+U single point with electric field gradients (32 atoms, 120 k-points, spin-polarised): 93 s on 16 vCPUs (Intel Xeon).", "r²SCAN+U single point (32 atoms, 120 k-points, spin-polarised): 53 s on 16 vCPUs (AMD EPYC).", "Together these used 39 vCPU-minutes."]}}